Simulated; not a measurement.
{"formula": "La6GeAs5", "space_group": "C2/m", "property": "optical response and colour of a metal", "method": {"name": "r²SCAN+rVV10", "program": "dft", "known_error": "In our tests on 21 metals, its reflectance near 633 nm missed the measured one by 4 percentage points in the median, but by 19 to 28 in copper, TiN and AuAl₂, and in an earlier test by 38 in VN."}, "notes": ["The spectrum is that of independent particles, without local fields or spin–orbit coupling. The free electrons' damping isn't calculated, but taken as 0.1 eV. The transitions between bands are smeared by 0.1 eV, and their lifetimes, which would smooth peaks and dips, are left out.", "A reflectance is a flat surface's at normal incidence, and the colour is that of its mirror reflection in daylight. They and ε are means over polarisations. The film is free-standing and has that mean ε, and the sunlight is AM1.5G. The sphere is far smaller than the wavelength, and a value for a range is a mean over photon energy. The dip is the lowest clear local minimum from 390 to 750 nm, and its place is only rough.", "r²SCAN+rVV10 misplaces the f levels of La, so the transitions from or to them are unreliable.", "The lowest plasmon is taken as the first energy at which ε₁ rises through zero with an ε₂ under 2, or under 5 if that zero is sharp. The strongest peak of energy loss can lie far higher. Over 8 eV ε₁ often grazes zero, so the plasmon can be many eV wide, and another zero could have counted. Its energy hasn't been tested against measurement."], "values": {"unscreened_plasma_energy_of_free_electrons_eV": 2.37, "least_unscreened_plasma_energy_over_polarisations_eV": 2.26, "polarisation_of_plasmon_and_onset": "none, as they are those of the mean ε", "lowest_plasmon_eV": 10.51, "interband_onset_eV": null, "reflectance_percent": {"450 nm": 29, "550 nm": 30, "633 nm": 31, "650 nm": 31}, "permittivity_at_633_nm": {"ε1": 5.6, "ε2": 7.7}, "dip_in_reflectance": {"wavelength_nm": 480, "reflectance_percent": 28}, "interband_ε2": {"0.5 eV": 13, "0.75 eV": 12, "1 eV": 11, "1.25 eV": 9.3, "1.5 eV": 8.5, "2 eV": 7.6, "3 eV": 8.1, "5 eV": 7.6}, "colour_CIELAB": {"L*": 62, "a*": 2, "b*": 1, "C*": 2}, "sunlight_absorbed_by_an_opaque_piece_percent": 65, "daylight_through_a_10_nm_film_percent": 50, "width_of_hyperbolic_range_eV": 0.0, "absorption_of_a_small_sphere_in_water_um2_per_um3": {"400 to 700 nm": 13, "700 to 1350 nm": 8.6}, "mean_interband_ε2_from_800_to_2500_nm": 11}, "structure": {"cell": {"a": 7.577, "b": 13.141, "c": 7.56, "beta": 109.57}, "sites": [["La", "4i", 0.2525, 0, 0.7483], ["La", "8j", 0.2484, 0.3317, 0.7498], ["Ge", "2a", 0, 0, 0], ["As", "2d", 0, 0.5, 0.5], ["As", "4g", 0, 0.3338, 0], ["As", "4h", 0, 0.1672, 0.5]], "relaxed_in": "r²SCAN+rVV10", "starting_structure": "a calculated one from the Alexandria database"}, "ground_state": {"method": "r²SCAN+rVV10", "program": "dft", "energy_above_hull_meV_per_atom": 59, "magnetic_order": "none"}, "notes_on_the_results": {"notes": ["The free electrons' plasma energy is 2.37 eV (2.5 at 9° from c, 2.4 nearly perpendicular to the bc plane and 2.3 along b). The mean ε₁ first rises through zero at 0.75 eV, but with an ε₂ of 13 that is too damped to count as a plasmon. The lowest zero that is sharp, or has little loss, is the plasmon at 10.51 eV.", "Up to 8 eV, the mean ε₂ of the transitions between bands has local peaks of 11 at 4.2 eV and 8.9 at 5.5 eV. It is already over 1 at 0.3 eV, the lowest energy that is looked at, so no onset is given. A clear window, in which it stays under 1 just above the plasmon, is looked for only where the plasmon lies under 5 eV.", "The absorption of a small sphere of it in water has no strong, clear peak between 0.5 and 5 eV, but rises to 43 μm² per μm³ by 5 eV. The sphere's plasmon needs ε₁ near −3.5 and a small ε₂.", "From 0.71 eV to 0.79 eV, ε₁ is negative for one polarisation and positive for another, and that is the widest of several such stretches. But to count as hyperbolic it has to be larger in size than ε₂ in both, and no such range is 0.05 eV wide. Within that stretch it comes nearest at 0.75 eV, where ε is −1.4 + 13i at 52° from c and 1.3 + 12i at 32° from a."]}, "run_times": {"this_property": ["r²SCAN+rVV10 single point with independent-particle optics (12 atoms, 192 k-points, 48-point k-mesh for the optics, 246 bands, k·p interpolation between the k-points): 77 s on 16 vCPUs (AMD EPYC)."]}}